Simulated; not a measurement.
{"formula": "BiCu(PO4)2", "space_group": "P2_1/m", "property": "Bader charges", "method": {"name": "r²SCAN+U (U = 3 eV on Cu), with Bader's analysis of the density", "program": "our DFT code", "known_error": "In our tests on over 100 crystals, our DFT code's and VASP's mean charges of an element differed by 0.01 e in the median, and by about 0.3 e at most, in perchlorates, where our DFT code's match a calculation with all the electrons."}, "notes": ["Sites are numbered by element in the order of the structure's list, and are given only where an element's atoms differ by 0.05 e or more.", "A Bader charge is not an oxidation state: in a salt it's usually smaller, and in an alloy it also counts how the atoms share the space.", "Our own script averages the atoms' charges, and gives any maximum of the density on a bond between two like atoms of a non-metal or metalloid to those atoms.", "Electrons between the atoms, as in an electride, count as an atom's unless the density has a maximum there.", "The values leave out spin–orbit coupling.", "The remaining notes are on the crystal's structure and ground state.", "r²SCAN+U can choose the wrong magnetic order, or give one to a crystal that really has none."], "caution": "The crystal's structure or ground state is in some doubt; see the notes after the results.", "structure": {"cell": {"a": 4.934, "b": 6.313, "c": 9.976, "beta": 96.77}, "sites": [["Bi", "2e", 0.098, 0.25, 0.2994], ["Cu", "2e", 0.3483, 0.25, 0.7981], ["P", "2e", 0.6053, 0.25, 0.095], ["P", "2e", 0.8306, 0.25, 0.5924], ["O", "2e", 0.1396, 0.25, 0.6256], ["O", "2e", 0.3033, 0.25, 0.1174], ["O", "2e", 0.6243, 0.25, 0.9448], ["O", "2e", 0.7638, 0.25, 0.438], ["O", "4f", 0.3061, 0.5601, 0.3437], ["O", "4f", 0.2343, 0.5596, 0.8317]], "relaxed_in": "r²SCAN+U (U = 3 eV on Cu)", "starting_structure": "a calculated one from the Materials Project"}, "values": {"mean_charges_e": {"Bi": 2.31, "Cu": 1.36, "P": 3.86, "O": -1.42}, "charges_of_unlike_sites_e": {"O1": -1.49, "O2": -1.43, "O3": -1.45, "O4": -1.42, "O5": -1.38, "O6": -1.43}, "mean_basin_volumes_Å3": {"Bi": 16.0, "Cu": 10.7, "P": 2.8, "O": 15.2}}, "ground_state": {"method": "r²SCAN+U", "program": "our DFT code", "energy_above_hull_meV_per_atom": 105, "magnetic_order": "antiferromagnetic"}, "notes_on_the_results": {"notes": ["The remaining notes are on the crystal's structure and ground state.", "The ground state's Fermi level lies about 0.5 eV below a gap of about 1.4 eV, with 4 holes between them for every 48 atoms.", "The crystal comes out as a metal with its U, which suits insulators: a U favours moments, and an order of charges or orbitals that would open a gap can be missed."]}, "run_times": {"this_property": ["Our DFT code, r²SCAN+U single point with Bader charges (48 atoms, 160 k-points, spin-polarised): 4.6 min on 16 vCPUs (Intel Xeon)."]}}